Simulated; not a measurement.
{"formula": "SrGeO3", "space_group": "Pm-3m", "property": "the elastic constants, and the bulk, shear and Young's moduli", "method": {"name": "small strains, starting from the crystal as relaxed in PBE", "program": "our DFT code", "run_in": "PBE", "as_run": ["Our DFT code strained the relaxed crystal, in PBE."], "in_general": "The cell is strained slightly along each independent direction, its atoms are relaxed, and the elastic constants are read from the stresses, in the ground state's own method and magnetic order. The moduli are Hill's means for a dense polycrystal at 0 K. They say how a perfect crystal gives at first, and nothing of when it yields or breaks. Our DFT code, VASP or ABINIT gives the forces and stresses, and our own scripts fit the constants to them. Outside our DFT code they also relax the atoms, and they correct VASP's stress for its cutoff."}, "notes": ["Our DFT code strained the relaxed crystal, in PBE."], "values": {"bulk_modulus_in_GPa": 159, "shear_modulus_in_GPa": 116, "Young's_modulus_in_GPa": 280}, "structure": {"cell": {"a": 3.854}, "sites": [["Sr", "1a", 0, 0, 0], ["Ge", "1b", 0.5, 0.5, 0.5], ["O", "3c", 0, 0.5, 0.5]], "relaxed_in": "PBE", "starting_structure": "a measured one from the Crystallography Open Database"}, "notes_on_the_results": {"notes": ["Elastic constants in GPa (atoms relaxed under strains of about 2%): C₁₁ = 277, C₁₂ = 99.2, C₄₄ = 138.", "A polycrystal, by Hill's mean: bulk modulus 159 GPa, shear modulus 116 GPa, Young's modulus 280 GPa, Poisson's ratio 0.21."]}, "run_times": {"this_calculation": ["Our DFT code, PBE relaxation in a fixed cell for the elastic constants, 2 runs (5 atoms, 18×18×18 k-mesh, 1 step): 4 to 7 s each on 16 vCPUs."]}}